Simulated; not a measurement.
{"formula": "NaIn2MoF8", "space_group": "C2/m", "property": "effective masses", "method": {"name": "r²SCAN+U without spin–orbit coupling or phonons, as the bare bands' conductivity masses, averaged over each edge's carriers at 300 K", "program": "The DFT code and BoltzTraP2 26.3.1"}, "notes": ["A carrier's mass is the harmonic mean over directions.", "The distance to the next band is the least at one k-point, among the states within 0.1 eV of the edge.", "A density-of-states mass is that of one band with both spins which would hold as many carriers.", "Spin–orbit coupling on its heavy atoms can change the masses markedly.", "The moments are held in their order, which a real crystal may have lost at 300 K. Another order, even of nearly the same energy, can halve or double a heavy mass.", "These masses can depend strongly on the U, and with the same U two codes differed by a quarter in one of our tests. Real carriers in such a crystal may hop as small polarons, which are left out.", "Coordinates of k are in the reciprocal axes of the conventional cell.", "The remaining notes are on the crystal's structure and ground state.", "The gap in r²SCAN+U may be too narrow, but a U on Mo or W can also open a gap in a crystal that is really a metal.", "r²SCAN+U can choose the wrong magnetic order, or give one to a crystal that really has none."], "caution": "Some of these results are doubtful; see the notes after them.", "values": {"electron_mass_mₑ": 1.0, "electron_masses_by_direction_mₑ": {"normal to the ab plane": 0.41, "along a": 3.6, "along b": 5.2}, "electron_density_of_states_mass_mₑ": 2.9, "effective_density_of_conduction_states_at_300_K_per_cm3": 1.3e+20, "conduction_bottom_at": "zone-boundary point k = (0, 0, 0.5)", "distance_to_the_next_conduction_band_of_its_spin_eV": 1.37, "distance_to_the_conduction_bottom_of_the_other_spin_eV": 0.03, "hole_mass_mₑ": 3.9, "hole_masses_by_direction_mₑ": {"along b": 2.5, "along c": 4.4, "normal to the bc plane": 7.5}, "hole_density_of_states_mass_mₑ": 3.6, "effective_density_of_valence_states_at_300_K_per_cm3": 1.7e+20, "valence_top_at": "zone-boundary point k = (0, 0, 0.5)", "distance_to_the_next_valence_band_of_its_spin_eV": 0.24, "distance_to_the_valence_top_of_the_other_spin_eV": 0.35}, "structure": {"cell": {"a": 8.569, "b": 7.299, "c": 6.028, "beta": 92.34}, "sites": [["Na", "2a", 0, 0, 0], ["In", "4i", 0.4483, 0, 0.2787], ["Mo", "2c", 0, 0, 0.5], ["F", "4i", 0.1936, 0, 0.3106], ["F", "4i", 0.3592, 0, 0.9464], ["F", "8j", 0.0748, 0.1939, 0.7325]], "relaxed_in": "r²SCAN+U (U = 2.7 eV on Mo)", "starting_structure": "a calculated one from the Alexandria database"}, "ground_state": {"method": "r²SCAN+U", "program": "dft", "energy_above_hull_meV_per_atom": 24, "magnetic_order": "ferromagnetic", "kind_of_order_is_decided_in_this_method": false}, "notes_on_the_results": {"notes": ["HSE06 puts the conduction bottom at zone-boundary point k = (0.5, 0.5, −0.5), so the electrons' masses may differ from these.", "The remaining notes are on the crystal's structure and ground state.", "The lowest calculated mixture of competing phases rests on the fitted energy of Mo, with which that metal's compounds are usually off by 0.1 eV for each of its atoms, and seldom by over 0.3. Alloys and other metal-rich compounds of Mo are left out in r²SCAN+U, and one of them might lower the mixture.", "The magnetic order is undecided, since the lowest states are too close to rank with confidence.", "The gap depends on the order: in r²SCAN+U and on the same k-points, another state, with opposed spins and no net moment, has a gap that is 0.05 eV wider."], "on_the_method": {"known_error": "We have no test on magnets or on bands as narrow as its holes', whose masses depend strongly on the functional and the U, and whose real carriers often hop as small polarons."}}, "run_times": {"this_property": ["r²SCAN+U single point with band energies, 5 runs (12 atoms, 200 k-points, spin-polarised): from 11 s (bands at 89 k-points) to 30 s (bands at 286 k-points) on 16 vCPUs, summing to 1.8 min.", "BoltzTraP2, band interpolation and Boltzmann transport (12 atoms, 6 bands, 608 irreducible k-points): 7 s on 4 vCPUs (Intel Xeon).", "Together these used 30 vCPU-minutes."]}}